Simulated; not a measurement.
{"formula": "Sr6In2N", "space_group": "Fm-3m", "property": "Bader charges", "method": {"name": "r²SCAN, with Bader's analysis of the density", "program": "our DFT code", "known_error": "In our tests on over 100 crystals, our DFT code's and VASP's mean charges of an element differed by 0.01 e in the median, and by about 0.3 e at most, in perchlorates, where our DFT code's match a calculation with all the electrons."}, "notes": ["A Bader charge is not an oxidation state: in a salt it's usually smaller, and in an alloy it also counts how the atoms share the space.", "Our own script averages the atoms' charges, and gives any maximum of the density on a bond between two like atoms of a non-metal or metalloid to those atoms.", "Electrons between the atoms, as in an electride, count as an atom's unless the density has a maximum there.", "The remaining notes are on the crystal's structure and ground state.", "r²SCAN can give a metal moments that are too large, or that the real one lacks, and can choose the wrong order."], "structure": {"cell": {"a": 10.749}, "sites": [["Sr", "24e", 0.2374, 0, 0], ["In", "8c", 0.25, 0.25, 0.25], ["N", "4a", 0, 0, 0]], "relaxed_in": "r²SCAN", "starting_structure": "a calculated one from the Alexandria database"}, "values": {"mean_charges_e": {"Sr": 1.2, "In": -2.35, "N": -2.02}, "mean_basin_volumes_Å3": {"Sr": 24.6, "In": 66.7, "N": 20.2}, "electrons_outside_the_atoms_per_formula_unit": 0.48}, "ground_state": {"method": "r²SCAN", "program": "our DFT code", "energy_above_hull_meV_per_atom": 0, "magnetic_order": "ferromagnetic"}, "notes_on_the_results": {"notes": ["The density has maxima away from the nuclei, whose 0.48 electrons per formula unit belong to no atom.", "The basins leave out 3% of the cell, where the density is under 0.001 electrons per bohr³ or belongs to no atom."]}, "run_times": {"this_property": ["Our DFT code, r²SCAN single point with Bader charges (9 atoms, 8×8×8 k-mesh, spin-polarised): 79 s on 4 vCPUs (AMD EPYC)."]}}